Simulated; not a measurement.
{"formula": "LiAg2NpSe4", "space_group": "P2/m", "property": "band gap", "method": {"name": "HSE06, without phonons or spin–orbit coupling", "program": "dft", "known_error": "In our tests HSE06 left no gap in two magnets that are measured to have one of about 1 eV or more."}, "notes": ["The calculation keeps the crystal's symmetry, so it could miss a gap that needs orbitals or charges to order, or atoms to pair.", "The remaining notes are on the crystal's structure and ground state.", "A partly filled 5f shell has several states in r²SCAN, and a calculation can end in one that is up to 0.1 eV per atom above the lowest, with another gap and another ranking of the magnetic orders.", "The ground state's moments on neptunium are the spins alone, without the orbital moments that spin–orbit coupling brings. The real moments on neptunium, and their order, may be quite different, or they may vanish.", "r²SCAN puts the filled 5f levels of neptunium too high and the empty ones too low, which can close a gap, and then makes its magnetic order unreliable.", "r²SCAN can give a metal moments that are too large, or that the real one lacks, and can choose the wrong order."], "caution": "The crystal's structure or ground state is in some doubt; see the notes after the results.", "values": {"band_gap_eV": 0.0}, "structure": {"cell": {"a": 6.525, "b": 4.179, "c": 6.962, "beta": 108.47}, "sites": [["Li", "1a", 0, 0, 0], ["Ag", "1e", 0.5, 0.5, 0], ["Ag", "1g", 0.5, 0, 0.5], ["Np", "1f", 0, 0.5, 0.5], ["Se", "2m", 0.2502, 0, 0.7415], ["Se", "2n", 0.2372, 0.5, 0.2389]], "relaxed_in": "r²SCAN", "starting_structure": "a calculated one from the Alexandria database"}, "ground_state": {"method": "r²SCAN", "program": "dft", "energy_above_hull_meV_per_atom": 89, "band_gap_eV": 0.0, "band_gap_with_spin_orbit_eV": 0.0, "magnetic_order": "ferromagnetic", "kind_of_order_is_decided_in_this_method": false}, "notes_on_the_results": {"notes": ["It isn't counted as a half-metal in HSE06: the minority spin has a gap of 2.60 eV, but the Fermi level lies at or beyond its lower edge.", "The remaining notes are on the crystal's structure and ground state.", "The magnetic order is undecided, since the lowest states are too close to rank with confidence."]}, "run_times": {"this_property": ["HSE06 single point with band energies (8 atoms, 80 k-points, bands at 14 k-points, spin-polarised): 23 min on 16 vCPUs (Intel Xeon).", "PBEsol+U single point, 3 runs (8 atoms, 18 k-points, spin-polarised): 11 to 95 s each on 4 vCPUs (Intel Xeon), summing to 2.0 min.", "PBEsol+U search for the lowest filling of the orbitals (8 atoms, 18 k-points, spin-polarised, light settings): 1.9 min on 4 vCPUs (Intel Xeon).", "HSE06 single point with band energies, with its SCF unconverged, 6 runs (8 atoms, 80 k-points, bands at 14 k-points, spin-polarised): 1.8 to 5.1 min each on 16 vCPUs (Intel Xeon), summing to 19 min.", "Together these used 12 vCPU-hours."]}}